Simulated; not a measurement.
{"formula": "C11H13N3O3", "space_group": "P-1", "property": "Bader charges", "method": {"name": "r²SCAN+rVV10, with Bader's analysis of the density", "program": "our DFT code", "known_error": "In our tests on over 100 crystals, our DFT code's and VASP's mean charges of an element differed by 0.01 e in the median, and by about 0.3 e at most, in perchlorates, where our DFT code's match a calculation with all the electrons."}, "notes": ["Sites are numbered by element in the order of the structure's list, and are given only where an element's atoms differ by 0.05 e or more.", "A Bader charge is not an oxidation state: in a salt it's usually smaller, and in an alloy it also counts how the atoms share the space.", "Our own script averages the atoms' charges, and gives any maximum of the density on a bond between two like atoms of a non-metal or metalloid to those atoms.", "The remaining notes are on the crystal's structure and ground state.", "In a crystal of molecules, the gap in r²SCAN+rVV10 was typically 35 to 45% narrower than by G₀W₀ in our tests."], "values": {"mean_charges_e": {"C": 0.25, "H": 0.2, "O": -1.25, "N": -0.53}, "charges_of_unlike_sites_e": {"C1": -0.03, "C2": -0.03, "C3": 0.35, "C4": -0.03, "C5": -0.04, "C6": 1.71, "C7": 0.01, "C8": -0.05, "C9": -0.04, "C10": 0.46, "C11": 0.46, "H1": 0.08, "H2": 0.67, "H3": 0.11, "H4": 0.03, "H5": 0.04, "H6": 0.05, "H7": 0.64, "H8": 0.06, "H9": 0.63, "H10": 0.04, "H11": 0.11, "H12": 0.04, "H13": 0.06, "N1": -0.87, "N2": -0.07, "N3": -0.65}, "mean_basin_volumes_Å3": {"C": 9.9, "H": 5.4, "O": 17.2, "N": 12.3}}, "structure": {"cell": {"a": 6.391, "b": 7.256, "c": 11.983, "alpha": 99.3, "beta": 97.42, "gamma": 89.5}, "sites": [["C", "2i", 0.0616, 0.2038, 0.4575], ["C", "2i", 0.0577, 0.2903, 0.5693], ["C", "2i", 0.1255, 0.5433, 0.2736], ["C", "2i", 0.1323, 0.6504, 0.3924], ["C", "2i", 0.1246, 0.825, 0.6174], ["C", "2i", 0.2957, 0.2566, 0.9241], ["C", "2i", 0.2808, 0.8964, 0.1954], ["C", "2i", 0.319, 0.6813, 0.4671], ["C", "2i", 0.3149, 0.7679, 0.5791], ["C", "2i", 0.3837, 0.7122, 0.1818], ["C", "2i", 0.4388, 0.3538, 0.8664], ["H", "2i", -0.0087, 0.585, 0.2179], ["H", "2i", 0.0545, 0.2971, 0.0106], ["H", "2i", 0.1068, 0.3938, 0.2729], ["H", "2i", 0.211, 0.1574, 0.4298], ["H", "2i", 0.203, 0.3125, 0.6279], ["H", "2i", 0.1114, 0.8827, 0.1674], ["H", "2i", 0.1529, 0.8997, 0.9357], ["H", "2i", 0.1228, 0.8911, 0.7052], ["H", "2i", 0.204, 0.6896, 0.8995], ["H", "2i", 0.301, 0.9597, 0.2853], ["H", "2i", 0.35, 0.9887, 0.1467], ["H", "2i", 0.4677, 0.6342, 0.4384], ["H", "2i", 0.4593, 0.7867, 0.6382], ["O", "2i", 0.0881, 0.7751, 0.9187], ["O", "2i", 0.1521, 0.3662, 0.9674], ["O", "2i", 0.3108, 0.0891, 0.9281], ["N", "2i", 0.3139, 0.5621, 0.2204], ["N", "2i", 0.4383, 0.4127, 0.1988], ["N", "2i", 0.4127, 0.5361, 0.8537]], "relaxed_in": "r²SCAN+rVV10", "starting_structure": "a measured one from the Crystallography Open Database"}, "ground_state": {"method": "r²SCAN+rVV10", "program": "our DFT code", "energy_above_hull_meV_per_atom": 203, "magnetic_order": "none"}, "notes_on_the_results": {"notes": ["The remaining notes are on the crystal's structure and ground state.", "Its volume ends 9% smaller than in the measured structure from which it began. The calculation leaves out thermal and zero-point expansion."]}, "run_times": {"this_property": ["Our DFT code, r²SCAN+rVV10 single point with Bader charges (60 atoms, 80 k-points): 48 s on 16 vCPUs (Intel Xeon)."]}}